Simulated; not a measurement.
{"formula": "C9H11ClCu2O10", "space_group": "Cmcm", "property": "refractive index and optical absorption", "method": {"name": "r²SCAN+rVV10 by independent particles, moved to HSE06's gap, without excitons, local fields, phonons or spin–orbit coupling", "program": "dft", "known_error": "We have no test on magnets, and in our tests on 54 other crystals with direct gaps over 1.2 eV, it missed the refractive index measured below the gap by 3% on average."}, "notes": ["The onsets share the error of HSE06's gap. In our tests on nine magnetic oxides of copper, HSE06's gap was always wider than the measured one, by 1.4 eV on average.", "Coordinates of k are in the reciprocal axes of the conventional cell.", "The remaining notes are on the crystal's structure and ground state.", "r²SCAN binds monovalent Cu in oxides too weakly against divalent Cu and the metal, by about 0.1 eV for each Cu atom in our test against measurement. So it makes Cu₂O unstable against CuO and Cu, though the real one is stable. r²SCAN binds monovalent Cu in halides too weakly against divalent Cu and the metal, by 0.3 to 0.5 eV for each Cu atom in our tests against measurement. So it makes the real CuCl, CuBr and CuI unstable, and halides with less Cu too stable.", "Without a U, the gap in r²SCAN+rVV10 of a compound with moments on an open d shell can be several times too narrow.", "r²SCAN+rVV10 can choose the wrong magnetic order, or give one to a crystal that really has none."], "caution": "Some of these results are doubtful; see the notes after them.", "values": {"refractive_index_at_long_wavelengths": 1.61, "electronic_permittivity": 2.59, "refractive_index_at_589_nm": 1.63, "refractive_index_at_589_nm_by_polarisation": {"along a": 1.71, "along b": 1.71, "along c": 1.47}, "birefringence_at_long_wavelengths": 0.223, "birefringence_at_589_nm": 0.24, "abbe_number": 35, "onset_of_direct_absorption_at_1_per_μm_eV": 4.03, "onset_above_band_gap_eV": 0.03, "onset_of_direct_absorption_at_10_per_μm_eV": 5.91, "direct_absorption_at_589_nm_per_μm": 0, "efficiency_of_an_ideal_solar_cell_0.5_μm_thick_by_direct_absorption_percent": 0.0}, "structure": {"cell": {"a": 14.148, "b": 14.689, "c": 7.181}, "sites": [["Cu", "8g", 0.1532, 0.1103, 0.25], ["H", "4c", 0, 0.6213, 0.25], ["H", "8g", 0.1507, 0.367, 0.25], ["H", "16h", 0.0959, 0.0957, 0.578], ["H", "16h", 0.2021, 0.0743, 0.5836], ["C", "4c", 0, 0.2562, 0.25], ["C", "4c", 0, 0.3582, 0.25], ["C", "4c", 0, 0.5476, 0.25], ["C", "8g", 0.0853, 0.4054, 0.25], ["C", "8g", 0.0853, 0.5003, 0.25], ["C", "8g", 0.1741, 0.5542, 0.25], ["O", "8g", 0.08, 0.2191, 0.25], ["O", "8g", 0.1741, 0.6377, 0.25], ["O", "8g", 0.2544, 0.5083, 0.25], ["O", "16h", 0.1561, 0.1144, 0.5229], ["Cl", "4c", 0, -0.0168, 0.25]], "relaxed_in": "r²SCAN+rVV10", "starting_structure": "a measured one from the Crystallography Open Database"}, "ground_state": {"method": "r²SCAN+rVV10", "program": "dft", "energy_above_hull_meV_per_atom": 138, "magnetic_order": "antiferromagnetic"}, "notes_on_the_results": {"notes": ["Every transition is moved up by 2.32 eV, which makes the least direct gap 4.00 eV, as in HSE06. That is also its band gap.", "The transition across r²SCAN+rVV10's least direct gap, at the zone-boundary point k = (0.5, 0.5, 0), is forbidden or nearly so: its Kane energy 2|p|²/m is under 0.01 eV. The first transition at that point whose mean Kane energy is 1 eV or more lies 2.58 eV higher.", "Some polarisation reaches 1 per μm at 4.00 eV, and at 4.12 eV all of them do, a spread of 0.12 eV. By axis, it is first reached at 4.04 eV along a, 4.00 eV along b and 4.12 eV along c. In between, the strongest absorption falls back to 1.9 per μm, at 4.08 eV.", "Up to 11 eV, the mean ε₂, smoothed by 0.1 eV, has 6 peaks, of which the lowest in energy and the most prominent are 0.25 at 4.5 eV, 0.98 at 6.0 eV, 6.1 at 6.8 eV and 2.1 at 8.0 eV.", "The shift exceeds the gap that it corrects, so the strength of the absorption near the edge is uncertain. Where that absorption is strong, the index is uncertain too, even at long wavelengths. In a magnet one shift for all transitions is crude, and those within an ion's own shell, which colour many such crystals, are missing. Local fields would lower the index and the absorption most for light polarised perpendicular to its layers. In our tests on four layered semiconductors, that index less the one within the layers was 0.2 to 0.6 too high, so a large birefringence may be half the real one, and a small one many times too small or of the wrong sign.", "The remaining notes are on the crystal's structure and ground state.", "The crystal's relaxation moved far from the starting structure."]}, "run_times": {"this_property": ["HSE06 single point with band energies (66 atoms, 8 k-points, bands at 2 k-points, spin-polarised): 67 s on 32 vCPUs (AMD EPYC).", "r²SCAN+rVV10 single point with independent-particle optics (66 atoms, 54 k-points, 324 bands, k·p interpolation between the k-points, spin-polarised): 2.8 min on 16 vCPUs (AMD EPYC).", "r²SCAN+rVV10 single point with independent-particle optics (66 atoms, 54 k-points, 1 k-point for the optics, 88 empty bands, spin-polarised): 2.3 min on 16 vCPUs (AMD EPYC).", "Together these used 1.9 vCPU-hours."]}}